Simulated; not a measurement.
{"step": "AlHCl* → AlCl* + H*", "face": "RuAl(110)", "about": "Part of a network of reactions for the thermal atomic layer deposition of RuAl on itself. The slab was cut from the crystal at rev-vdW-DF2's lattice (a = 2.993 Å), and is 6.3 Å thick, with its lowest 50% of atoms held and Al and Ru outermost. In rev-vdW-DF2 its surface energy is 42% above that of the lowest face that was tried, (100), at chemical potentials midway between those of the film's equilibria with its two neighbouring solids. In rev-vdW-DF2's tests of this slab with Cl, CO and an adatom, a finer k-mesh than the energies' moved an energy of adsorption by up to 0.007 eV (0.4%), a wider cell (where the site was the same) by 0.01 eV (0.6%), and more held layers by 0.05 eV (2.7%), where the percentages are of those energies' mean size. The clean slab has no moment in rev-vdW-DF2, but r²SCAN+rVV10 has a magnetic state that is 1 meV an atom lower, which isn't used.", "method": "Plane-wave PAW DFT in our DFT code. rev-vdW-DF2 made the structures and vibrations, from starts that learned potentials proposed, and r²SCAN+rVV10, optB88-vdW and RPBE are single points on those structures. optB88-vdW is close kin to rev-vdW-DF2, so their agreement shows little, and RPBE has no dispersion, so it binds large fragments too weakly. A star marks what is adsorbed. Each fragment is alone in its cell on a clean face, where a film that grows is crowded and rough. Energies are electronic, with no zero-point energy unless they say so. The slab is Al32Ru32, with its lowest 32 atoms held, in a cell of 1.01 nm² by 22.5 Å, with a dipole correction. Its k-mesh is 2×2 shifted for structures and 3×3 for energies, which are extrapolated from a Gaussian smearing of 0.2 eV. Each energy had a search for lower electronic states. rev-vdW-DF2's also tested for a magnet, and the other methods have spin only where it found one. Wavenumbers are with the slab held still, so by the reduced mass the stretch of a bond to one of its atoms is too low, by up to about half where that atom is much the lighter. Reactants and products are each at their lowest found, and apart, from runs that aren't among those timed here. Atoms count as bonded within 1.22 times the sum of their covalent radii plus 0.1 Å, and hollows of different stacking aren't told apart.", "search": "The learned potential PET-MAD began 18 scans and 40 guesses with the bonds half made, and refined the lowest, which it also tried at 24 other places. Another learned potential climbed from 32 copies of the lowest tops. DFT tried 1 of the lowest paths, and a lower one may exist. Moves between sites and conformers are taken to be faster than the step. One calculator jumped between all these structures, which is the likely cause of any warning on its trajectory's energy.", "known_errors": ["Against 15 barriers of small molecules on Ru, Rh, Ir and NiAl, derived from measurements (three are those of functionals that match molecular beams, one of them RPBE), the mean absolute error was 0.41 eV (46% of the mean size) in rev-vdW-DF2, 0.50 (55%) in r²SCAN+rVV10, 0.35 (39%) in optB88-vdW and 0.16 (18%) in RPBE. On average rev-vdW-DF2 put the 7 from the gas 0.56 eV (77%) too low, the 5 splittings on the surface 0.29 eV (31%) too low and the 3 recombinations 0.28 eV (22%) too high. In rev-vdW-DF2, 29 differences between them of over 0.2 eV (0.87 on average) were 58% off, and 86% had the right sign. So rev-vdW-DF2 missed our pass mark (0.2 eV and 25%, with differences under 50% off and 85% right in sign). RPBE met it. Trends between faces are barely tested. No measured case had a halogen, a precursor or a large ligand, or was on Mo or a silicide.", "In all 26 whole reactions that were checked against tabulated enthalpies (of metal halides, carbonyls and RuO₄), all four methods put the way from the gaseous precursor to the film too far uphill, by a mean 1.6 to 1.9 eV a molecule (47% to 57% of the mean size). Their spread doesn't show this error, and how it's shared among the steps is unknown.", "A random 162 steps were searched again on PET-MAD alone, about three times as hard and from another seed. In rev-vdW-DF2 its top was over 0.1 eV lower (about 14% of a typical barrier) in 24, and that much higher in 11. Only 10 of the lower ones were converged saddles that lead to the products, and those were at most 0.5 eV lower.", "As a test of the program alone, VASP made r²SCAN+rVV10 single points on the same structures for 1099 steps of smaller fragments without spin. Its barriers differed from our DFT code's by a mean 0.004 eV (0.6% of their mean size), and by at most 0.03."], "outcome": "The top is a saddle that was converged on DFT's forces, with a negative curvature along its mode. DFT relaxations from its two sides gave the structures before and after it. Those could stop at 0.05 eV/Å, so either may be a shelf and no true minimum.", "top_above_the_reactants_eV": {"rev-vdW-DF2": 0.03, "r²SCAN+rVV10": 0.04, "optB88-vdW": 0.04, "RPBE": 0.04, "range": "0.01 eV, of values near zero (0.01 eV without RPBE)"}, "reaction_energy_eV": {"rev-vdW-DF2": 0.06, "r²SCAN+rVV10": 0.06, "optB88-vdW": 0.08, "RPBE": 0.09, "range": "0.03 eV, of values near zero (0.02 eV without RPBE)", "signs": "agree"}, "rates": {"about": "By transition-state theory, at kT/h over the highest in free energy of the top and the two sides, with no tunnelling, diffusion or count of equivalent paths. Where two fragments meet, a constant is per site, and is to be multiplied by both coverages. The adsorbate's atoms vibrate harmonically on a rigid slab, with imaginary modes and those under 50 cm⁻¹ raised to that, which understates the entropy of what is loosely bound.", "°C": [200, 300, 400], "forward": {"rev-vdW-DF2_zero_point_change_to_the_top_eV": -0.04, "rev-vdW-DF2_prefactor_over_the_top_at_300_°C_per_s": "1.2e+13", "log10_rate_constant_per_s": {"rev-vdW-DF2": [12.3, 12.5, 12.6], "r²SCAN+rVV10": [12.3, 12.5, 12.6], "optB88-vdW": [12.1, 12.3, 12.5], "RPBE": [12.0, 12.2, 12.4], "range": [0.3, 0.3, 0.2], "range_without_RPBE": [0.2, 0.2, 0.1]}}, "backward": "In every method its free energy only falls, so it's at the theory's ceiling of kT/h, about 1e13 per s."}, "in_rev-vdW-DF2": {"apart": {"AlHCl*": "Al to 2 Al and 2 Ru; H to 1 Ru", "AlCl*": "Al to 2 Al and 2 Ru", "H*": "H to 2 Ru"}, "along_the_path": {"before": {"eV_against_the_top_on_the_structures_mesh": -0.03, "parting_Al1–H3_Å": 2.0, "bonded": "Al to 2 Al and 2 Ru; H to 1 Ru"}, "top": {"eV_against_the_top_on_the_structures_mesh": 0.0, "parting_Al1–H3_Å": 2.45, "bonded": "Al to 2 Al and 2 Ru; H to 1 Ru"}, "after": {"eV_against_the_top_on_the_structures_mesh": -0.1, "parting_Al1–H3_Å": 3.09, "bonded": "Al to 2 Al and 2 Ru; H to 2 Ru"}}, "at_the_top": {"bonds_to_the_slab_Å": {"Al1–Ru(s)": [2.4, 2.48], "Al1–Al(s)": [2.86, 2.87], "H3–Ru(s)": [1.66]}, "own_bonds_Å": {"Al1–Cl2": 2.1}, "bader_charge_e": 0.75, "bader_charges_e": {"Al1": 1.75, "Cl2": -0.81, "H3": -0.2}, "work_function_eV": {"clean": 4.91, "with_it": 5.34}, "d_band_centre_of_the_bonded_atoms_when_clean_eV": -0.83, "largest_move_of_a_slab_atom_Å": 0.16, "wavenumbers_cm-1": "355i 38 56 163 194 204 210 561 1776", "structure_Å": "Al1 0.00 0.00 1.92; Cl2 0.08 0.10 4.02; H3 -1.36 -1.99 1.50; Al(s) -1.69 1.25 -0.03; Al(s) 1.74 -1.17 -0.03; Ru(s) -0.90 -1.27 0.09; Ru(s) 0.92 1.30 0.02"}}, "notes": ["In rev-vdW-DF2, optB88-vdW, RPBE the top lies below the reactants or the products, so the barrier is only the rise to the higher of those."], "run_times": ["a search for a fragment's poses with the learned potential PET-MAD (67 atoms): 194 s on 16 vCPUs (Intel Xeon).", "a search for a step's saddles with the learned potential PET-MAD (67 atoms): 318 s on 16 vCPUs (AMD EPYC).", "rev-vdW-DF2 search for a saddle and its ends in our DFT code, with the learned potential PET-MAD choosing the steps (67 atoms): 201 s on 16 vCPUs (AMD EPYC).", "rev-vdW-DF2 relaxation of a slab in our DFT code (64 atoms): 22 s on 16 vCPUs (AMD EPYC).", "rev-vdW-DF2 single point on a slab in our DFT code, with a search for lower electronic states, 3 runs (64 to 67 atoms): 40 to 566 s each on 16 vCPUs (AMD EPYC, Intel Xeon).", "r²SCAN+rVV10 single point on a slab in our DFT code, with a search for lower electronic states, 2 runs (64 to 67 atoms): 60 to 136 s each on 16 vCPUs (AMD EPYC, Intel Xeon).", "optB88-vdW single point on a slab in our DFT code, with a search for lower electronic states, 2 runs (64 to 67 atoms): 61 s each on 16 vCPUs (Intel Xeon).", "RPBE single point on a slab in our DFT code, with a search for lower electronic states, 2 runs (64 to 67 atoms): 20 to 22 s each on 16 vCPUs (AMD EPYC, Intel Xeon).", "searches for saddles and their ends with a learned potential, and not DFT (67 atoms): 9 s on one shared H100.", "rev-vdW-DF2 force constants of an adsorbate by finite differences in our DFT code (67 atoms): 288 s on 16 vCPUs (Intel Xeon)."]}